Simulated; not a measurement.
{"formula": "GdAl22O34", "space_group": "P-1", "property": "a calculation that gave no result", "of": {"calculation": "the spins' linear response", "settings": {"transition": "Néel", "functional": "r2SCAN"}}, "method": {"name": "the spins' linear response, for the crystal as relaxed in r²SCAN", "program": "dft"}, "notes": ["The remaining notes are on the crystal's structure and ground state.", "r²SCAN can choose the wrong magnetic order, or give one to a crystal that really has none."], "caution": "The crystal's structure or ground state is in some doubt; see the notes after the results.", "structure": {"cell": {"a": 5.592, "b": 9.711, "c": 11.664, "alpha": 97.9, "beta": 103.56, "gamma": 90.2}, "sites": [["Gd", "1a", 0, 0, 0], ["Al", "1b", 0, 0, 0.5], ["Al", "1h", 0.5, 0.5, 0.5], ["Al", "2i", 0.0243, 0.674, 0.5489], ["Al", "2i", 0.104, 0.2034, 0.718], ["Al", "2i", 0.1444, 0.5485, 0.2837], ["Al", "2i", 0.1543, 0.0509, 0.2946], ["Al", "2i", 0.1704, 0.7231, 0.8505], ["Al", "2i", 0.3298, 0.775, 0.1472], ["Al", "2i", 0.3533, 0.4511, 0.7168], ["Al", "2i", 0.3553, 0.9511, 0.7165], ["Al", "2i", 0.3966, 0.2979, 0.2855], ["Al", "2i", 0.4757, 0.8241, 0.4472], ["O", "2i", 0.0444, 0.8597, 0.5983], ["O", "2i", 0.055, 0.3508, 0.6126], ["O", "2i", 0.1116, 0.7027, 0.2106], ["O", "2i", 0.1121, 0.1963, 0.2076], ["O", "2i", 0.1321, 0.0442, 0.7882], ["O", "2i", 0.1418, 0.5464, 0.7925], ["O", "2i", 0.1878, 0.907, 0.4002], ["O", "2i", 0.2112, 0.7873, 0.9991], ["O", "2i", 0.2156, 0.4037, 0.3992], ["O", "2i", 0.2845, 0.0939, 0.604], ["O", "2i", 0.312, 0.5943, 0.5985], ["O", "2i", 0.3522, 0.9566, 0.2066], ["O", "2i", 0.3621, 0.4527, 0.2158], ["O", "2i", 0.3898, 0.2979, 0.794], ["O", "2i", 0.3891, 0.7967, 0.7874], ["O", "2i", 0.4481, 0.1482, 0.3913], ["O", "2i", 0.4529, 0.6402, 0.3996]], "relaxed_in": "r²SCAN", "starting_structure": "a calculated one from the Materials Project"}, "ground_state": {"method": "r²SCAN", "program": "dft", "energy_above_hull_meV_per_atom": 62, "magnetic_order": "antiferromagnetic"}, "notes_on_the_results": {"notes": ["The calculation in r²SCAN gave no ordering temperature. Its cell's response is too large for what a run is given here, even on a coarser k-mesh, so there are no values.", "The remaining notes are on the crystal's structure and ground state.", "In r²SCAN, a gap as narrow as this crystal's is often half the real one, or less."]}, "run_times": {"this_calculation": ["r²SCAN single point (114 atoms, 18 k-points, spin-polarised, light settings): 65 s on 16 vCPUs (AMD EPYC).", "r²SCAN single point with exchange couplings, out of memory, 2 runs (114 atoms, spin-polarised): 19 s (18 k-points) and 22 s (3×3×3 k-mesh) on 16 vCPUs (AMD EPYC).", "r²SCAN single point with exchange couplings, out of memory (114 atoms, 8 k-points, spin-polarised): 19 s on 32 vCPUs (Intel Xeon).", "Together these used 38 vCPU-minutes."]}}